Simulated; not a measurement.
{"formula": "LaNiCuGaSn", "space_group": "P4/nmm", "property": "Mössbauer parameters", "of": {"nucleus": "119Sn"}, "method": {"name": "r²SCAN", "program": "dft", "known_error": "In our tests its isomer shifts missed 27 measured ones by 0.12 mm/s on average, and its splittings were typically a quarter off, and too large for tin(II)."}, "notes": ["The parameters are for atoms at rest. Velocities are for the γ ray of 23.87 keV. The splitting has the sign of eQVzz, for the excited level's tabulated quadrupole moment Q of −132 mb (Stone, IAEA, INDC(NDS)-0833, 2021).", "The isomer shift is against CaSnO₃ or SnO₂, from the density at the nucleus by a straight line that is fitted to the measured shifts of 27 sites. How well it ranks similar crystals hasn't been tested.", "Spin–orbit coupling is left out, which can move the gradients at and beside Sn. In our tests it moved some heavy elements' by next to nothing, and Bi's in Bi₂Se₃ by over half."], "values": {"sites": {"Sn": {"isomer_shift_mm_per_s": 1.71, "quadrupole_splitting_mm_per_s": 1.19, "Vzz_1e21_V_per_m2": -14.3, "asymmetry": 0, "Vzz_axis": "along c"}}}, "structure": {"origin_choice": 2, "cell": {"a": 4.383, "c": 10.025}, "sites": [["La", "2c", 0.25, 0.25, 0.2353], ["Ni", "2c", 0.25, 0.25, 0.639], ["Cu", "2a", 0.75, 0.25, 0], ["Ga", "2c", 0.25, 0.25, 0.8776], ["Sn", "2b", 0.75, 0.25, 0.5]], "relaxed_in": "r²SCAN", "starting_structure": "a calculated one from the Open Quantum Materials Database"}, "ground_state": {"method": "r²SCAN", "program": "dft", "energy_above_hull_meV_per_atom": 50, "magnetic_order": "none"}, "notes_on_the_results": {"notes": ["By Löwdin's projections, Sn's valence shell holds 1.37 s and 2.89 p electrons, of which the p orbital along the axis of Vzz holds 1.10 electrons, and the two across it 0.90 each on average. These counts move charge from anions to cations, so they compare only between sites with like neighbours, and to about 0.03 electron. In our tests an imbalance of under 0.2 electron followed the gradient poorly. In a few test crystals an s electron was worth about +3.6 mm/s of shift, and a p electron −0.4."]}, "run_times": {"this_property": ["r²SCAN single point with electric field gradients (10 atoms, 2,028 k-points): 17 s on 16 vCPUs (AMD EPYC).", "r²SCAN single point with electric field gradients (10 atoms, 968 k-points): 44 s on 4 vCPUs (Intel Xeon).", "r²SCAN single point (10 atoms, 486 k-points): 31 s on 4 vCPUs (Intel Xeon).", "Together these used 9.5 vCPU-minutes."]}}